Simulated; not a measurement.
{"formula": "GeVI4", "space_group": "C2/m", "property": "refractive index and optical absorption", "method": {"name": "r²SCAN+U+rVV10 by independent particles, moved to HSE06's gap, without excitons, local fields, phonons or spin–orbit coupling", "program": "dft", "known_error": "We have no test on magnets, and in our tests on 54 other crystals with direct gaps over 1.2 eV, it missed the refractive index measured below the gap by 3% on average."}, "notes": ["In a magnet one shift for all transitions is crude, and those within an ion's own shell, which colour many such crystals, are missing. Local fields would lower the index and the absorption most for light polarised perpendicular to its layers. In our tests on four layered semiconductors, that index less the one within the layers was 0.2 to 0.6 too high, so a large birefringence may be half the real one, and a small one many times too small or of the wrong sign. If p, d or f levels of I form a band edge, spin–orbit coupling mixes them, which can brighten a weak or forbidden transition, though not one that parity forbids, and can shrink the spread between polarisations.", "Spin–orbit coupling, which is left out, narrows the band gap by an estimated 0.06 eV, and may move the onsets by as much.", "The onsets share the error of HSE06's gap. In our tests on 44 magnetic insulators of 3d metals, HSE06 missed the measured gap, mostly an edge of absorption, by 0.7 eV on average, and was usually too wide.", "Coordinates of k are in the reciprocal axes of the conventional cell.", "The remaining notes are on the crystal's structure and ground state.", "In our tests on five chlorides and bromides, the gap in r²SCAN with a U was up to 1.5 eV too narrow.", "r²SCAN+U+rVV10 can choose the wrong magnetic order, or give one to a crystal that really has none."], "structure": {"cell": {"a": 15.409, "b": 4.157, "c": 7.236, "beta": 117.81}, "sites": [["Ge", "2a", 0, 0, 0], ["V", "2d", 0, 0.5, 0.5], ["I", "4i", 0.1209, 0, 0.7764], ["I", "4i", 0.3754, 0, 0.6974]], "relaxed_in": "r²SCAN+U+rVV10 (U = 1 eV on V)", "starting_structure": "a calculated one from the Alexandria database"}, "values": {"refractive_index_at_long_wavelengths": 2.49, "electronic_permittivity": 6.18, "refractive_index_at_589_nm": 2.69, "refractive_index_at_589_nm_by_polarisation": {"nearly perpendicular to the bc plane": 2.57, "at 7° from c": 2.74, "along b": 2.75}, "birefringence_at_long_wavelengths": 0.126, "birefringence_at_589_nm": 0.181, "abbe_number": null, "onset_of_direct_absorption_at_1_per_μm_eV": 2.86, "onset_above_band_gap_eV": 0.24, "onset_of_direct_absorption_at_10_per_μm_eV": 3.08, "direct_absorption_at_589_nm_per_μm": 0, "efficiency_of_an_ideal_solar_cell_0.5_μm_thick_by_direct_absorption_percent": 6.4}, "ground_state": {"method": "r²SCAN+U+rVV10", "program": "dft", "energy_above_hull_meV_per_atom": 7, "magnetic_order": "ferromagnetic"}, "notes_on_the_results": {"notes": ["Every transition is moved up by 0.51 eV, which makes the least direct gap 2.62 eV, as in HSE06. That is also its band gap.", "The transition across r²SCAN+U+rVV10's least direct gap, at the zone-boundary point k = (1, 0, 0), is weak: its Kane energy 2|p|²/m is 0.34 eV, as a mean over polarisations. The first transition at that point whose mean Kane energy is 1 eV or more lies 0.57 eV higher.", "Some polarisation reaches 1 per μm at 2.83 eV, and at 2.94 eV all of them do, a spread of 0.11 eV. The first polarisation lies nearly perpendicular to the bc plane and the last at 39° from c, 61° apart.", "Up to 10 eV, the mean ε₂, smoothed by 0.1 eV, has a peak of 12 at 5.1 eV.", "The mean index rises by 0.2034 from 656 to 486 nm, for an Abbe number of 8.3, which doesn't count, since the crystal absorbs at or near those wavelengths.", "Sunlight (AM1.5G) offers 4.8 mA/cm² above the band gap of 2.62 eV, of which a film 500 nm thick on a mirror, with no reflection at its front, absorbs 3.0. With only the radiative loss of a perfect absorber with that gap, a film's efficiency would be 6.4%."]}, "run_times": {"this_property": ["HSE06 single point with band energies (6 atoms, 45 k-points, bands at 8 k-points, spin-polarised): 52 s on 16 vCPUs (Intel Xeon).", "r²SCAN+U+rVV10 single point with independent-particle optics (6 atoms, 240 k-points, 120-point k-mesh for the optics, 90 bands, k·p interpolation between the k-points, spin-polarised): 41 s on 16 vCPUs (Intel Xeon).", "r²SCAN+U+rVV10 single point with independent-particle optics (6 atoms, 240 k-points, 1 k-point for the optics, 18 empty bands, spin-polarised): 39 s on 16 vCPUs (Intel Xeon).", "Together these used 35 vCPU-minutes."]}}